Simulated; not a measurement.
{"series": "Loss of a proton from Bi(III) with 1 × citrate, at a net charge of q", "what_changes": "the net charge q, by protons", "about": "These values are gathered from the members' own records, and the series may have further members that aren't given here. A pair of members is compared in the methods that have both. The methods disagree on it if two put it in opposite orders, each by more than any stated margin, and it's otherwise too close to tell if one is within that margin. Signs are counted likewise. A percentage is null where the mean size is within the margin. Agreement between methods doesn't show that they're right.", "quantities": [{"quantity": "pKa, with 12 outer waters", "methods_and_checks": ["Single points in def2-TZVPD and SMD water, with any CCSD(T) in a local approximation (DLPNO) and near its basis limit, on B3LYP-D4's structures and vibrations of the lowest forms that a learned potential proposed, at 25 °C. Any CCSD(T) has ωB97M-V's outer waters. All methods share their arrangements, which scatter by about 6 kJ/mol a solute, so small differences between members may be chance. Against 183 pKa values of complexes and oxoacids that were measured, or follow from measured constants, ωB97M-V's values with 12 outer waters were 1.6 powers of ten off on average (26% of their mean size), with a mean error of −0.3. The other methods' average misses were: PBE0-D3(BJ) 2.2, r²SCAN-D4 2.6, CCSD(T) 2.1 (on 81). Between like-charged cases that differ only in the ion or the ligand, the 1548 changes were off by 55% of their measured mean size, and 90% of the 1221 of a power of ten or more had the right sign. Within one oxidation state, the 563 changes were off by 80% of their measured mean size, and 85% of the 362 of a power of ten or more had the right sign. The check of ωB97M-V, whose marks were 2 powers of ten, 50% and 85%, was missed. "], "members": [{"member": "q = +1", "note": "[Bi(C₆H₆O₇)(H₂O)₅]⁺ ⇌ [Bi(C₆H₅O₇)(H₂O)₄] + H₂O + H⁺.", "ωB97M-V": 0.5, "PBE0-D3(BJ)": -1.8, "r²SCAN-D4": -1.3}, {"member": "q = 0", "note": "[Bi(C₆H₅O₇)(H₂O)₄] ⇌ [Bi(C₆H₄O₇)(H₂O)₃]⁻ + H₂O + H⁺.", "ωB97M-V": 4.5, "PBE0-D3(BJ)": 4.6, "r²SCAN-D4": 4.0}], "agreement": {"margin": 0.5, "all methods": {"on_each_member's_sign": {"agree": 1, "disagree": 0, "too_close_to_tell": 1}, "on_each_pair's_order": {"agree": 1, "disagree": 0}}, "PBE0-D3(BJ) against ωB97M-V": {"on_each_member's_sign": {"agree": 1, "disagree": 0, "too_close_to_tell": 1}, "on_each_pair's_order": {"agree": 1, "disagree": 0}, "mean_difference": -1.1, "mean_absolute_difference_as_percent_of_the_mean_size": 48.0, "mean_absolute_difference_in_changes_between_members_as_percent_of_their_mean_size": 60.0}, "r²SCAN-D4 against ωB97M-V": {"on_each_member's_sign": {"agree": 1, "disagree": 0, "too_close_to_tell": 1}, "on_each_pair's_order": {"agree": 1, "disagree": 0}, "mean_difference": -1.15, "mean_absolute_difference_as_percent_of_the_mean_size": 46.0, "mean_absolute_difference_in_changes_between_members_as_percent_of_their_mean_size": 32.5}}}, {"quantity": "pKa, with no outer waters", "methods_and_checks": ["Single points in def2-TZVPD and SMD water, with any CCSD(T) in a local approximation (DLPNO) and near its basis limit, on B3LYP-D4's structures and vibrations of the lowest forms that a learned potential proposed, at 25 °C. Each species' form was chosen by ωB97M-V, allowing for outer waters, and so needn't be its lowest without them, or in another method. Against 184 pKa values of complexes and oxoacids that were measured, or follow from measured constants, ωB97M-V's values with no outer waters were 3.7 powers of ten off on average (61% of their mean size), with a mean error of −1.6. The other methods' average misses were: PBE0-D3(BJ) 3.7, r²SCAN-D4 3.6, LC-ωPBE-D3(BJ) 3.8, CCSD(T) 4.3 (on 98). Between like-charged cases that differ only in the ion or the ligand, the 1583 changes were off by 91% of their measured mean size, and 87% of the 1256 of a power of ten or more had the right sign. Within one oxidation state, the 564 changes were off by 118% of their measured mean size, and 85% of the 363 of a power of ten or more had the right sign. The check of ωB97M-V, whose marks were 2 powers of ten, 50% and 85%, was missed. "], "members": [{"member": "q = +1", "note": "[Bi(C₆H₆O₇)(H₂O)₅]⁺ ⇌ [Bi(C₆H₅O₇)(H₂O)₄] + H₂O + H⁺.", "ωB97M-V": -4.3, "PBE0-D3(BJ)": -2.4, "r²SCAN-D4": -3.0, "LC-ωPBE-D3(BJ)": -2.9}, {"member": "q = 0", "note": "[Bi(C₆H₅O₇)(H₂O)₄] ⇌ [Bi(C₆H₄O₇)(H₂O)₃]⁻ + H₂O + H⁺.", "ωB97M-V": 4.2, "PBE0-D3(BJ)": 7.7, "r²SCAN-D4": 6.4, "LC-ωPBE-D3(BJ)": 7.1}], "agreement": {"margin": 0.5, "all methods": {"on_each_member's_sign": {"agree": 2, "disagree": 0}, "on_each_pair's_order": {"agree": 1, "disagree": 0}}, "PBE0-D3(BJ) against ωB97M-V": {"on_each_member's_sign": {"agree": 2, "disagree": 0}, "on_each_pair's_order": {"agree": 1, "disagree": 0}, "mean_difference": 2.7, "mean_absolute_difference_as_percent_of_the_mean_size": 63.5, "mean_absolute_difference_in_changes_between_members_as_percent_of_their_mean_size": 18.8}, "r²SCAN-D4 against ωB97M-V": {"on_each_member's_sign": {"agree": 2, "disagree": 0}, "on_each_pair's_order": {"agree": 1, "disagree": 0}, "mean_difference": 1.75, "mean_absolute_difference_as_percent_of_the_mean_size": 41.2, "mean_absolute_difference_in_changes_between_members_as_percent_of_their_mean_size": 10.6}, "LC-ωPBE-D3(BJ) against ωB97M-V": {"on_each_member's_sign": {"agree": 2, "disagree": 0}, "on_each_pair's_order": {"agree": 1, "disagree": 0}, "mean_difference": 2.15, "mean_absolute_difference_as_percent_of_the_mean_size": 50.6, "mean_absolute_difference_in_changes_between_members_as_percent_of_their_mean_size": 17.6}}}]}